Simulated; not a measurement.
{"formula": "Sb8Se3S9", "space_group": "P-1", "property": "point defect", "of": {"defect": "interstitial H"}, "method": {"name": "HSE06 supercell at one k-point, with the atoms held where r²SCAN+rVV10 left them after a search in PBEsol, and corrected for its size", "program": "VASP 6.6.1, with our DFT code for the band gap and the permittivities, and pydefect 0.10.1 for the correction", "known_error": "Hydrogen's levels were 0.09 eV from measured ones on average in eight semiconductors."}, "notes": ["Charges from +1 to −1 were calculated, in a supercell of 80 atoms whose images lie 12.2 Å apart. There, at one mean-value k-point, away from Γ, VASP relaxed twelve defect structures with PBEsol, and then, with r²SCAN+rVV10, the best at each charge that the defect held. A relaxation stops, often at its first step in the second functional, once it is predicted to gain under 4 meV more in the first or 8 meV in the second, and that gain is counted. One that runs out of steps may have up to 50 meV left. The size correction (after Kumagai and Oba) uses a static permittivity of 12 to 106 by axis.", "Only its likeliest places were calculated, so a lower one may have been missed. Only the nearest neighbours are listed, so longer bonds may be left out.", "The remaining notes are on the crystal's structure and ground state.", "The gap in r²SCAN+rVV10 is typically 20 to 30% too narrow, by our tests."], "structure": {"cell": {"a": 7.746, "b": 11.295, "c": 12.222, "alpha": 90.31, "beta": 108.35, "gamma": 90}, "sites": [["Sb", "2i", 0.0511, 0.4671, 0.3536], ["Sb", "2i", 0.113, 0.3342, 0.9701], ["Sb", "2i", 0.1396, 0.8228, 0.5312], ["Sb", "2i", 0.2049, 0.96, 0.1508], ["Sb", "2i", 0.3083, 0.0334, 0.8532], ["Sb", "2i", 0.3606, 0.168, 0.473], ["Sb", "2i", 0.3928, 0.6721, 0.0293], ["Sb", "2i", 0.4448, 0.5336, 0.6462], ["Se", "2i", 0.0186, 0.1958, 0.7832], ["Se", "2i", 0.0961, 0.8691, 0.944], ["Se", "2i", 0.2711, 0.3048, 0.2863], ["S", "2i", 0.0633, 0.0613, 0.3783], ["S", "2i", 0.1461, 0.3757, 0.5458], ["S", "2i", 0.187, 0.5591, 0.1204], ["S", "2i", 0.2284, 0.6893, 0.7044], ["S", "2i", 0.3143, 0.4431, 0.8739], ["S", "2i", 0.3492, 0.6203, 0.4515], ["S", "2i", 0.3983, 0.1231, 0.0468], ["S", "2i", 0.4345, 0.9414, 0.6212], ["S", "2i", 0.4776, 0.8063, 0.2051]], "relaxed_in": "r²SCAN+rVV10", "starting_structure": "an ordered model of a disordered alloy, made by putting other elements into a structure from the Materials Project or the Crystallography Open Database and relaxing it with the learned potential PET-OMat"}, "values": {"host_band_gap_eV": 1.68, "stable_charges": [1, -1], "transition_levels": [{"charges": "+1/-1", "above_valence_band_eV": 1.17, "below_conduction_band_eV": 0.51}]}, "ground_state": {"method": "r²SCAN+rVV10", "program": "our DFT code", "energy_above_hull_meV_per_atom": 4, "magnetic_order": "none"}, "notes_on_the_results": {"notes": ["VASP then ran HSE06 on three of the defect's structures and on the perfect cell, with the atoms held. Those are the states that were stable in r²SCAN or might become so, and the hybrid hasn't tested any other charge. The valence-band top is the perfect cell's highest level, moved by r²SCAN's step from its k-point to the true top, and the gap of 1.7 eV is HSE06's by our DFT code. These values leave out spin–orbit coupling, which narrows the ground state's gap by 0.04 eV.", "As the Fermi level rises through the gap, the defect's charge goes from +1 to −1. (+1/−1) lies 1.17 eV above the valence-band top and 0.51 eV below the conduction-band bottom. It takes more than one electron at once (negative U), and there the charge 0 lies 0.50 eV higher by a hydrogen-like estimate.", "Counting from the valence-band top, the study from r²SCAN+rVV10's energies, in the same gap, has (+1/−1) at 1.10 eV.", "At a charge of +1, it has 1 S at 1.36 Å. At a charge of −1, it has 1 Sb at 1.77 Å, and one Sb atom has moved 0.9 Å towards it."]}, "run_times": {"this_property": ["Our DFT code, r²SCAN single point, 2 runs (40 atoms): 12 s (12 k-points) and 31 s (45 k-points) on 16 vCPUs (AMD EPYC).", "Our DFT code, r²SCAN single point with band energies, 6 runs (40 atoms): from 18 s (12 k-points, bands at 15 k-points) to 62 s (12 k-points, bands at 69 k-points) on 16 vCPUs (AMD EPYC), summing to 3.8 min.", "Our DFT code, HSE06 single point with band energies (40 atoms, 6 k-points, bands at 5 k-points): 7.8 min on 32 vCPUs (AMD EPYC).", "Our DFT code, r²SCAN DFPT Γ-point phonons, permittivity and Born charges with their ground state (40 atoms, 24 k-points, further k-points of its own for the field's response): 13 min on 16 vCPUs (AMD EPYC).", "Our DFT code, r²SCAN DFPT Γ-point phonons with their ground state (40 atoms, 90 k-points): 33 min on 16 vCPUs (AMD EPYC).", "pydefect, finite-size charge corrections, 14 runs: 2 to 4 s each on 4 vCPUs (AMD EPYC), summing to 45 s.", "Its runs, timed or not, include those on the perfect crystal, and the semilocal search for the defect's structures."]}}